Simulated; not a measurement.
{"material": "amorphous Si₃₇Y₃₄Hf₂₉ oxide", "nominal_atomic_percent": {"Hf": 10.25, "O": 64.66, "Si": 13.07, "Y": 12.01}, "how_its_cells_were_made": "The learned potential PET-MAD-S 1.6 cooled 6 melts of about 100 atoms (starting temperature 4400 to 4500 K) at 96 to 99 K/ps, with its pressure corrected to DFT's, to 45% of their starting temperature, and then to 300 K in a few ps. VASP, in r²SCAN+rVV10 without spin, then relaxed each glass's atoms and volume at 0 K. Springs kept the hot anions from pairing. So fast a quench leaves more disorder than a real glass has, and the composition may really crystallise or unmix.", "cell": "Number 1 of 6. One cell's values scatter about the glass's.", "atoms_in_the_cell": {"Hf": 10, "O": 64, "Si": 13, "Y": 12}, "structure": {"method": "A learned potential's quench, last relaxed in r²SCAN+rVV10 by our DFT code.", "cubic_cell_side_angstrom": 10.915, "positions_angstrom": {"Hf": [[6.73, 9.53, 2.01], [7.55, 6.68, 0.4], [2.68, 7.63, 6.35], [3.52, 3.92, 1.64], [7.89, 7.81, 7.48], [7.89, 1.56, 6.82], [1.89, 10.57, 7.95], [0.23, 5.32, 0.41], [0.03, 2.32, 6.65], [5.48, 1.93, 0.22]], "O": [[2.9, 3.95, 3.43], [3.63, 6.06, 1.66], [5.4, 0.41, 1.72], [6.67, 5.29, 1.47], [1.61, 1.13, 6.51], [3.59, 8.51, 0.19], [6.93, 3.21, 7.18], [7.2, 7.39, 9.41], [7.84, 3.37, 3.12], [9.49, 3.11, 7.95], [1.79, 6.32, 7.77], [0.4, 5.38, 2.42], [0.11, 0.68, 8.68], [3.76, 6.8, 4.88], [7.98, 10.82, 2.9], [9.79, 7.28, 6.86], [10.56, 9.8, 2.03], [9.61, 5.88, 4.41], [4.36, 1.97, 6.85], [5.44, 1.29, 9.26], [4.79, 3.81, 10.71], [7.41, 1.9, 0.17], [4.24, 1.34, 3.87], [9.28, 5.9, 0.93], [9.5, 9.17, 8.64], [10.32, 5.57, 9.25], [5.79, 7.77, 1.08], [6.73, 9.48, 7.72], [2.86, 1.33, 9.06], [8.33, 0.65, 8.85], [6.73, 0.62, 5.6], [4.03, 10.43, 7.86], [7.92, 4.46, 9.45], [5.5, 4.88, 8.33], [1.05, 10.61, 4.26], [0.98, 6.84, 5.25], [1.12, 3.58, 7.88], [5.52, 3.11, 2.13], [0.64, 7.29, 0.24], [0.97, 0.64, 0.67], [10.29, 3.45, 10.51], [9.41, 0.28, 0.21], [7.51, 5.77, 7.15], [5.72, 9.51, 3.62], [6.89, 10.23, 10.78], [3.46, 1.81, 1.25], [4.4, 7.77, 7.38], [3.17, 9.33, 5.1], [1.72, 8.25, 2.96], [10.22, 1.51, 2.62], [1.46, 9.45, 9.54], [6.77, 7.77, 5.8], [3.17, 4.57, 6.38], [9.15, 2.19, 5.36], [0.69, 3.29, 5.1], [9.57, 0.17, 6.72], [3.03, 4.55, 9.09], [8.2, 8.14, 1.64], [2.97, 10.35, 2.5], [4.65, 6.4, 10.2], [9.87, 8.44, 4.47], [5.9, 4.87, 4.05], [1.86, 3.99, 0.54], [1.29, 8.93, 7.05]], "Si": [[10.46, 0.42, 1.45], [4.32, 7.18, 0.71], [7.96, 0.49, 10.49], [2.19, 9.6, 3.82], [4.24, 1.15, 8.18], [7.07, 4.54, 8.06], [4.49, 4.92, 9.57], [3.93, 0.73, 2.43], [10.26, 7.07, 5.31], [9.69, 10.72, 8.32], [2.23, 4.75, 7.67], [9.55, 4.13, 9.22], [6.56, 4.29, 2.72]], "Y": [[9.98, 3.75, 3.67], [5.51, 5.96, 5.83], [2.23, 6.08, 3.59], [2.94, 2.59, 5.3], [10.13, 7.53, 2.43], [5.45, 9.55, 5.77], [1.64, 9.31, 0.75], [9.86, 10.67, 4.25], [5.35, 8.82, 9.2], [0.29, 7.67, 8.76], [1.27, 2.25, 10.18], [6.65, 1.45, 3.59]]}}, "density": {"method": "The volume that VASP's r²SCAN+rVV10 gave after the learned potential's quench.", "known_error": "It was 4% from the measured density (root mean square) in 45 oxide glasses and dense films.", "g_per_cm3": 5.42}, "thermal_conductivity": {"method": "Calculated by the harmonic theory of Allen and Feldman, in r²SCAN+rVV10 without spin, by our plane-wave PAW DFT code. That relaxed the cell's atoms again at its volume, to 0.003 eV/Å, and found its force constants by perturbation theory, at 500 eV and Γ. They were interpolated to 4×4×4 wavevectors, with the long-ranged forces of the Born charges. A mode's diffusivity sums its couplings to the others by the heat flux, and we gave that sum's delta function a Gaussian's standard deviation of 1.2 meV, which is four spacings of the lower half of the modes. The modes have Bose–Einstein statistics, and the structure is frozen at every temperature. Anharmonicity, the long free paths of sound waves, any electrons' heat and a film's interfaces are left out.", "known_error": "It usually reads low, and it failed its check on films. For about 55 bulk oxide glasses at room temperature, it gave a median 0.8 of the measured value, and 0.65 to 1.1 for eight in ten. About a quarter of those were measured as diffusivities, which we multiplied by our own heat capacities. For 19 oxide and nitride films the median was 0.8 too, but that range was 0.5 to 1.6, and it predicted the changes between one laboratory's films no better than assuming none. In–Zn and In–Ga–Zn oxides read 0.45 to 0.75, and no oxide of Hf or Zr could be checked. Other temperatures are nearly unchecked, and the cold values can be much lower still, as Si₃N₄'s was at 100 K.", "cautions": ["Some of these results are doubtful; see the notes after them."], "at_300_k_w_per_m_k": 0.703, "along_x_y_and_z_at_300_k_w_per_m_k": [0.687, 0.687, 0.734], "by_temperature_w_per_m_k": {"100 K": 0.38, "150 K": 0.507, "200 K": 0.595, "250 K": 0.658, "300 K": 0.703, "400 K": 0.761, "500 K": 0.796, "600 K": 0.818}, "notes_on_the_results": {"cautions": ["In this cell, some interpolated modes away from Γ are imaginary, and are left out."]}}, "dielectric_response": {"method": "Perturbation theory in r²SCAN+rVV10 by our DFT code, on a shifted 2×2×2 mesh, with the ions' part from the harmonic modes at Γ. One soft mode can dominate that part in a cell.", "known_error": "These weren't themselves checked against measurements. In 356 oxide cells both constants were a median 2% above those of a method in VASP, whose static constant erred by about 25% against measured oxides. That one was 1.6 to 1.8 times too high for five of nine films with much La or Zr, and only 0.4 to 0.6 of the four highest measured constants, those of Nb₂O₅, SrTa₂O₆, LaLuO₃ and a bismuth borate.", "electronic_dielectric_constant": 3.39, "static_dielectric_constant": 13.9, "mean_born_charges_e": {"Hf": 4.6, "O": -2.12, "Si": 3.37, "Y": 3.79}}, "run_times": ["r²SCAN+rVV10 relaxation, perturbation theory with a field and Allen–Feldman sums in our DFT code (99 atoms): 596 s on 16 vCPUs (AMD EPYC)."]}